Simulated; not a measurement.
{"formula": "Fr2NiF4", "space_group": "I4/mmm", "property": "effective masses", "method": {"name": "r²SCAN+U without spin–orbit coupling or phonons, as the bare bands' conductivity masses, averaged over each edge's carriers at 300 K", "program": "The DFT code and BoltzTraP2 26.3.1"}, "notes": ["A carrier's mass is the harmonic mean over directions.", "The distance to the next band is the least at one k-point, among the states within 0.1 eV of the edge.", "Spin–orbit coupling on its heavy atoms can change the masses markedly.", "The moments are held in their order, which a real crystal may have lost at 300 K. Another order, even of nearly the same energy, can halve or double a heavy mass.", "Values are capped at 50 mₑ. A heavier mass is only rough, and the interpolation's noise can make it far too light.", "These masses can depend strongly on the U, and with the same U two codes differed by a quarter in one of our tests. Real carriers in such a crystal may hop as small polarons, which are left out.", "The remaining notes are on the crystal's structure and ground state.", "Nearly all the compounds of Fr from which the hull is built are copies of like elements' compounds, so a missing competing phase is likelier than usual.", "In our tests on five chlorides and bromides, the gap in r²SCAN with a U was up to 1.5 eV too narrow. We have tested no fluoride, whose gap may be several eV too narrow.", "r²SCAN+U can choose the wrong magnetic order, or give one to a crystal that really has none."], "caution": "Some of these results are doubtful; see the notes after them.", "structure": {"cell": {"a": 4.257, "c": 15.151}, "sites": [["Fr", "4e", 0, 0, 0.3519], ["Ni", "2a", 0, 0, 0], ["F", "4c", 0, 0.5, 0], ["F", "4e", 0, 0, 0.1298]], "relaxed_in": "r²SCAN+U (U = 2.4 eV on Ni)", "starting_structure": "a guess, made by putting other elements into another crystal's structure, with its cell estimated from like compounds, by learned potentials and a fit to DFT's volumes"}, "values": {"electron_mass_mₑ": 7.9, "electron_masses_by_direction_mₑ": {"in the ab plane": 5.3, "along c": "over 50"}, "electron_density_of_states_mass_mₑ": 8.9, "effective_density_of_conduction_states_at_300_K_per_cm3": 6.7e+20, "distance_to_the_next_conduction_band_of_its_spin_eV": 0.34, "hole_mass_mₑ": 7.0, "hole_masses_by_direction_mₑ": {"in the ab plane": 4.7, "along c": "over 50"}, "hole_density_of_states_mass_mₑ": 15, "effective_density_of_valence_states_at_300_K_per_cm3": 1.4e+21, "distance_to_the_next_valence_band_of_its_spin_eV": 0.0}, "ground_state": {"method": "r²SCAN+U", "program": "dft", "energy_above_hull_meV_per_atom": 9, "magnetic_order": "antiferromagnetic"}, "notes_on_the_results": {"notes": ["Electrons: 5.30 mₑ in the ab plane and 60000 along c, with a harmonic mean of 7.94. Their density-of-states mass, with all bands and valleys, is 8.94 mₑ. At the edge's own wavevector, the next band of its spin lies 0.52 eV higher. Among the states within 0.1 eV of the edge, that vertical distance falls to about 0.34 eV.", "Holes: 4.70 mₑ in the ab plane and 240 along c, with a harmonic mean of 6.98. Their density-of-states mass, with all bands and valleys, is 14.9 mₑ. Two bands of one spin meet at the edge, to within 5 meV.", "The magnetic cell is twice as large as the crystal's primitive cell. That folds the bands, so the next band can be the same one, brought from another wavevector."], "on_the_method": {"known_error": "We have no test on magnets or on bands as narrow as its electrons' and holes', whose masses depend strongly on the functional and the U, and whose real carriers often hop as small polarons."}}, "run_times": {"this_property": ["r²SCAN+U single point with band energies, 6 runs (14 atoms, 144 k-points, spin-polarised): from 25 s (bands at 42 k-points) to 1.8 min (bands at 320 k-points) on 16 vCPUs (Intel Xeon), summing to 6.4 min.", "BoltzTraP2, band interpolation and Boltzmann transport (14 atoms, 12 bands, 307 irreducible k-points): 6 s on 4 vCPUs (Intel Xeon).", "Together these used 1.7 vCPU-hours."]}}